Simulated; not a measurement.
{"formula": "Ni2Rh5Pt", "space_group": "I4/mmm", "property": "optical response and colour of a metal", "method": {"name": "r²SCAN", "program": "dft", "known_error": "In our tests on 21 metals, its reflectance near 633 nm missed the measured one by 4 percentage points in the median, but by 19 to 28 in copper, TiN and AuAl₂, and in an earlier test by 38 in VN."}, "notes": ["The spectrum is that of independent particles, without local fields or spin–orbit coupling. The free electrons' damping isn't calculated, but taken as 0.1 eV. The transitions between bands are smeared by 0.1 eV, and their lifetimes, which would smooth peaks and dips, are left out.", "A reflectance is a flat surface's at normal incidence, and the colour is that of its mirror reflection in daylight. They and ε are means over polarisations. The film is free-standing and has that mean ε, and the sunlight is AM1.5G. The sphere is far smaller than the wavelength, and a value for a range is a mean over photon energy.", "These are the figures of the magnetic order that is given, and can change much with that order. The plasma energy and colour can be far off if the moments are false.", "The lowest plasmon is taken as the first energy at which ε₁ rises through zero with an ε₂ under 2, or under 5 if that zero is sharp. The strongest peak of energy loss can lie far higher. Over 8 eV ε₁ often grazes zero, so the plasmon can be many eV wide, and another zero could have counted. Its energy hasn't been tested against measurement.", "The remaining notes are on the crystal's structure and ground state.", "r²SCAN can give a metal moments that are too large, or that the real one lacks, and can choose the wrong order."], "structure": {"cell": {"a": 5.312, "c": 7.563}, "sites": [["Ni", "4c", 0, 0.5, 0], ["Rh", "2a", 0, 0, 0], ["Rh", "8f", 0.25, 0.25, 0.25], ["Pt", "2b", 0, 0, 0.5]], "relaxed_in": "r²SCAN", "starting_structure": "a calculated one from the Alexandria database"}, "values": {"unscreened_plasma_energy_of_free_electrons_eV": 6.91, "least_unscreened_plasma_energy_over_polarisations_eV": 6.83, "polarisation_of_plasmon_and_onset": "none, as they are those of the mean ε", "lowest_plasmon_eV": 8.49, "interband_onset_eV": null, "reflectance_percent": {"450 nm": 74, "550 nm": 77, "633 nm": 79, "650 nm": 79}, "permittivity_at_633_nm": {"ε1": -29, "ε2": 30}, "interband_ε2": {"0.5 eV": 137, "0.75 eV": 91, "1 eV": 66, "1.25 eV": 50, "1.5 eV": 45, "2 eV": 28, "3 eV": 14, "5 eV": 4.2}, "plasmonic_quality_−ε1/ε2_at_633_nm": 0.97, "colour_CIELAB": {"L*": 90, "a*": 1, "b*": 2, "C*": 2}, "sunlight_absorbed_by_an_opaque_piece_percent": 20, "daylight_through_a_10_nm_film_percent": 13, "width_of_hyperbolic_range_eV": 0.0, "absorption_of_a_small_sphere_in_water_um2_per_um3": {"400 to 700 nm": 8.1, "700 to 1350 nm": 1.9}, "mean_interband_ε2_from_800_to_2500_nm": 71}, "ground_state": {"method": "r²SCAN", "program": "dft", "energy_above_hull_meV_per_atom": 34, "magnetic_order": "ferromagnetic"}, "notes_on_the_results": {"notes": ["The free electrons' plasma energy is 6.91 eV (6.8 across c and 7.1 along c). With the transitions between bands, the lowest plasmon lies at 8.49 eV, where the mean ε₁ rises through zero and ε₂, with the free electrons' part, is 2.0.", "The mean ε₂ of the transitions between bands is already over 1 at 0.3 eV, the lowest energy that is looked at, so no onset is given. A clear window, in which it stays under 1 just above the plasmon, is looked for only where the plasmon lies under 5 eV.", "The absorption of a small sphere of it in water has no strong, clear peak between 0.5 and 5 eV, but rises to 114 μm² per μm³ by 5 eV. The sphere's plasmon needs ε₁ near −3.5 and a small ε₂."]}, "run_times": {"this_property": ["r²SCAN single point with independent-particle optics (8 atoms, 800 k-points, 400-point k-mesh for the optics, 148 bands, k·p interpolation between the k-points, spin-polarised): 5.1 min on 4 vCPUs (Intel Xeon)."]}}